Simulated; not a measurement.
{"formula": "RbSb2", "space_group": "C2/m", "property": "point defect", "of": {"defect": "N on Sb's site", "site": ["Sb", "4i", 0.0968, 0, 0.6093]}, "method": {"name": "r²SCAN+rVV10 supercell at one k-point, searched from several starting structures in PBEsol, corrected for its size, and set against HSE06's band edges", "program": "VASP 6.6.1, with our DFT code for the band edges and the permittivity, and pydefect 0.10.1 for the correction"}, "notes": ["Charges from +2 to −2 were calculated, in a supercell of 48 atoms whose images lie 12.0 Å apart. There, at one mean-value k-point, away from Γ, VASP relaxed 20 defect structures with PBEsol, and then, with r²SCAN+rVV10, the best at each charge that the defect held. A relaxation stops, often at its first step in the second functional, once it is predicted to gain under 4 meV more in the first or 8 meV in the second, and that gain is counted. One that runs out of steps may have up to 50 meV left. The size correction (after Kumagai and Oba) uses a static permittivity of 7.3 to 12.7 by axis. Of two sites it is on the one that is lowest at a charge of 0, by 0.08 eV in PBEsol. Its other charges were started only there, and on another site its levels may differ.", "N₂ is taken as no richer than at 1000 K and 1 bar, and all else is at 0 K.", "The remaining notes are on the crystal's structure and ground state.", "Without spin–orbit coupling, a narrow gap in r²SCAN+rVV10 of a compound of Sb, Te, Hg or Tl can be too wide as well as too narrow."], "caution": "Some of these results are doubtful; see the notes after them.", "values": {"host_band_gap_eV": 0.88, "stable_charges": [0, -2], "further_charges_may_be_stable": true, "transition_levels": [{"charges": "0/-2", "above_valence_band_eV": 0.85, "below_conduction_band_eV": 0.03}], "formation_energy_with_fermi_level_at_valence_band_top_eV": {"0": 2.97, "-1": 3.87, "-2": 4.68}, "formation_energy_with_fermi_level_in_mid_gap_eV": 2.97, "growth_for_these_energies": {"favours_the_defect": "most", "chemical_potentials_from_elements_at_0_K_eV": {"N": -1.03, "Sb": -0.06}, "in_equilibrium_with": ["N₂ gas at 1000 K and 1 bar", "solid RbSb from the Materials Project"]}}, "structure": {"cell": {"a": 13.911, "b": 4.166, "c": 8.592, "beta": 105.25}, "sites": [["Rb", "4i", 0.1637, 0, 0.1993], ["Sb", "4i", 0.0968, 0, 0.6093], ["Sb", "4i", 0.4331, 0, 0.1847]], "relaxed_in": "r²SCAN+rVV10", "starting_structure": "a calculated one from the Materials Project"}, "ground_state": {"method": "r²SCAN+rVV10", "program": "our DFT code", "energy_above_hull_meV_per_atom": 0, "magnetic_order": "none"}, "notes_on_the_results": {"notes": ["Aligned by the mean electrostatic potential, HSE06's valence-band top lies 0.16 eV below r²SCAN+rVV10's, and its conduction-band bottom 0.13 eV above r²SCAN+rVV10's, whose gap is 0.59 eV with the supercell's settings. These values leave out spin–orbit coupling, which narrows the ground state's gap by 0.05 eV. Unless it is said below, a deep level stays put while those edges move, so its depth changes by that edge's shift.", "The level (0/−2) takes more than one electron at once, but there the charge −1 lies 0.05 eV higher, so near that a negative U isn't shown.", "At a charge of 0, it has 3 Sb at 2.15 to 2.21 Å, where Sb had 3 Sb at 2.84 Å, and lies 0.3 Å off the site. At a charge of −2, it has 2 Sb at 2.09 Å, where Sb had 3 Sb at 2.84 Å (of which 1 Sb is now 3.79 Å away), and lies 0.6 Å off the site, and one Sb atom has moved 1.7 Å towards the defect's site.", "That near the conduction-band bottom, and at so high a charge, (0/−2) may not lie in the gap at all, given the error of the correction for the cell's size.", "The level (0/−2) lies inside r²SCAN's own conduction band, and would leave the gap if it moved with that edge to HSE06's. An electron that might trap itself beside it wasn't sought. Only the nearest neighbours are listed, so longer bonds may be left out."], "on_the_method": {"known_error": "This sort of defect wasn't checked systematically, but donors' levels deeper than 0.1 eV were 0.4 eV from measured ones on average, and anion vacancies' 0.6 eV; formation energies were 0.5 eV off for Schottky and Frenkel pairs, nearly all in halides, and a like calculation of neutral oxygen vacancies was 0.8 eV off."}}, "run_times": {"this_property": ["Our DFT code, r²SCAN single point, 2 runs (6 atoms): 6 s (36 k-points) and 29 s (200 k-points) on 4 vCPUs.", "Our DFT code, r²SCAN single point with band energies (6 atoms, 120 k-points, bands at 168 k-points): 10 s on 16 vCPUs (AMD EPYC).", "Our DFT code, r²SCAN single point with band energies (6 atoms, 120 k-points, bands at 35 k-points): 13 s on 4 vCPUs (AMD EPYC).", "Our DFT code, HSE06 single point with band energies (6 atoms, 80 k-points, bands at 4 k-points): 2.6 min on 16 vCPUs (AMD EPYC).", "Our DFT code, r²SCAN single point with band energies (6 atoms, 96 k-points, bands at 4 k-points): 10 s on 4 vCPUs (AMD EPYC).", "Our DFT code, r²SCAN DFPT Γ-point phonons, permittivity and Born charges with their ground state (6 atoms, 120 k-points, 605-point k-mesh for the density and further k-points of its own for the field's response): 52 s on 16 vCPUs (AMD EPYC).", "pydefect, finite-size charge corrections, 17 runs: 1 to 2 s each on 4 vCPUs (AMD EPYC), summing to 33 s.", "Its runs, timed or not, include those on the perfect crystal, and any on an element, but not those behind its hull of competing phases."]}}